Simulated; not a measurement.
{"formula": "TcO3F", "space_group": "P2_1/c", "property": "electric field gradients and quadrupole couplings", "method": {"name": "r²SCAN+rVV10", "program": "dft", "known_error": "In our tests on 74 crystals, 83 quadrupole couplings of various elements lay typically 10% from the measured ones, and within 25% four times in five, though small ones can be far off."}, "notes": ["The gradients are for atoms at rest. Vzz is the tensor's principal value of largest size. A coupling is the size of eQVzz/h, for the isotope's tabulated quadrupole moment Q (Stone, IAEA, INDC(NDS)-0833, 2021). A site's number counts its element's sites in the structure's order.", "The remaining notes are on the crystal's structure and ground state.", "The gap in r²SCAN+rVV10 is typically 20 to 30% too narrow, by our tests."], "caution": "Some of these results are doubtful; see the notes after them.", "values": {"sites": {"Tc": {"Vzz_1e21_V_per_m2": 7.84, "asymmetry": 0.7, "isotope": "99Tc", "quadrupole_coupling_size_MHz": 24.5, "highest_NQR_line_MHz": 3.91}, "O1": {"Vzz_1e21_V_per_m2": 5.19, "asymmetry": 0.6, "Vzz_axis": "at 19° to its shortest bond (to Tc)", "isotope": "17O", "quadrupole_coupling_size_MHz": 3.22, "highest_NQR_line_MHz": 0.909}, "O2": {"Vzz_1e21_V_per_m2": 4.66, "asymmetry": 0.64, "Vzz_axis": "at 83° to its shortest bond (to Tc)", "isotope": "17O", "quadrupole_coupling_size_MHz": 2.89, "highest_NQR_line_MHz": 0.811}, "O3": {"Vzz_1e21_V_per_m2": 3.21, "asymmetry": 0.96, "Vzz_axis": "at 73° to its shortest bond (to Tc)", "isotope": "17O", "quadrupole_coupling_size_MHz": 1.99, "highest_NQR_line_MHz": 0.53}, "F": {"Vzz_1e21_V_per_m2": 10.1, "asymmetry": 0.82}}}, "structure": {"cell": {"a": 5.683, "b": 4.994, "c": 9.182, "beta": 93.9}, "sites": [["Tc", "4e", 0.1785, 0.0761, 0.3603], ["O", "4e", 0.0408, 0.215, 0.2049], ["O", "4e", 0.2923, 0.1607, 0.9512], ["O", "4e", 0.4092, 0.5928, 0.8053], ["F", "4e", 0.1579, 0.6388, 0.0455]], "relaxed_in": "r²SCAN+rVV10", "starting_structure": "a measured one from the Crystallography Open Database"}, "ground_state": {"method": "r²SCAN+rVV10", "program": "dft", "energy_above_hull_meV_per_atom": 0, "magnetic_order": "none"}, "notes_on_the_results": {"notes": ["By Löwdin's projections, O1's p orbital along the axis of Vzz holds 1.48 electrons, and the two across it 1.62 each on average; O2's p orbital along the axis of Vzz holds 1.42 electrons, and the two across it 1.52 each on average; O3's p orbital along the axis of Vzz holds 1.45 electrons, and the two across it 1.52 each on average. These counts move charge from anions to cations, so they compare only between sites with like neighbours, and to about 0.03 electron. In our tests an imbalance of under 0.2 electron followed the gradient poorly.", "Where the asymmetry is near 1, Vzz's sign and axis say little."]}, "run_times": {"this_property": ["r²SCAN+rVV10 single point with electric field gradients (20 atoms, 150 k-points): 13 s on 16 vCPUs (AMD EPYC).", "r²SCAN+rVV10 single point (20 atoms, 150 k-points): 18 s on 16 vCPUs (AMD EPYC).", "Together these used 8.3 vCPU-minutes."]}}